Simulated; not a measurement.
{"formula": "Sr2NiH6", "space_group": "Cmce", "property": "band gap", "method": {"name": "HSE06, without phonons or spin–orbit coupling, but for the values that name the coupling", "program": "dft", "known_error": "In our tests on eight compounds of Cr, Fe, Co or Ni without moments, HSE06's gap was always wider than the measured one, by 0.5 to 2.3 eV, about as much as it lay above plain r²SCAN's."}, "notes": ["HSE06's band edges were sought on its k-mesh, at points where the ground state's bands lie at or near their edges, and where its own levels pointed to a narrower gap. So a place that symmetry doesn't fix is usually taken from those bands, and is only rough.", "Coordinates of k are in the reciprocal axes of the conventional cell."], "structure": {"cell": {"a": 13.841, "b": 5.401, "c": 5.401}, "sites": [["Sr", "8d", 0.3568, 0, 0], ["Ni", "4a", 0, 0, 0], ["H", "8d", 0.1102, 0, 0], ["H", "8e", 0.25, 0.2507, 0.25], ["H", "8f", 0, 0.2065, 0.2068]], "relaxed_in": "r²SCAN", "starting_structure": "a guess, made by putting other elements into another crystal's structure, and relaxing or resizing it with learned potentials"}, "values": {"band_gap_eV": 2.29, "gap_type": "indirect", "valence_top_at": "near k = (0.99, 0.41, 0)", "conduction_bottom_at": "near k = (0.96, 0, 0.44)", "least_direct_gap_eV": 2.34, "least_direct_gap_at": "near k = (0, 0.44, 0)", "band_gap_with_spin_orbit_eV": 2.29}, "ground_state": {"method": "r²SCAN", "program": "dft", "energy_above_hull_meV_per_atom": 0, "band_gap_eV": 1.0, "magnetic_order": "none"}, "notes_on_the_results": {"notes": ["Spin–orbit coupling doesn't change the gap in r²SCAN on this structure, and so is taken not to change HSE06's."]}, "run_times": {"this_property": ["HSE06 single point with band energies (18 atoms, 72 k-points, bands at 8 k-points): 24 s on 16 vCPUs (AMD EPYC).", "r²SCAN+SOC single point with band energies (18 atoms, 75 k-points, with a search for the band edges over many further k-points): 8 s on 16 vCPUs (AMD EPYC).", "Together these used 8.5 vCPU-minutes.", "Of these, the runs added for a study of the band edges with spin–orbit coupling (methods run: r²SCAN+SOC) used 2.1 vCPU-minutes.", "A calculation may also rest on runs that weren't added for it."]}}